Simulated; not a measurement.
{"formula": "Ta8Nb2Au", "space_group": "C2/m", "property": "Bader charges", "method": {"name": "r²SCAN, with Bader's analysis of the density", "program": "our DFT code", "known_error": "In our tests on over 100 crystals, our DFT code's and VASP's mean charges of an element differed by 0.01 e in the median, and by about 0.3 e at most, in perchlorates, where our DFT code's match a calculation with all the electrons."}, "notes": ["Sites are numbered by element in the order of the structure's list, and are given only where an element's atoms differ by 0.05 e or more.", "A Bader charge is not an oxidation state: in a salt it's usually smaller, and in an alloy it also counts how the atoms share the space.", "Our own script averages the atoms' charges, and gives any maximum of the density on a bond between two like atoms of a non-metal or metalloid to those atoms.", "Electrons between the atoms, as in an electride, count as an atom's unless the density has a maximum there.", "The values leave out spin–orbit coupling."], "values": {"mean_charges_e": {"Ta": 0.14, "Nb": 0.19, "Au": -1.51}, "charges_of_unlike_sites_e": {"Ta1": 0.01, "Ta2": 0.05, "Ta3": 0.22, "Ta4": 0.29}, "mean_basin_volumes_Å3": {"Ta": 17.6, "Nb": 16.6, "Au": 22.4}}, "structure": {"cell": {"a": 16.692, "b": 3.342, "c": 7.315, "beta": 105.28}, "sites": [["Ta", "4i", 0.0908, 0, 0.4533], ["Ta", "4i", 0.1827, 0, 0.909], ["Ta", "4i", 0.3608, 0, 0.8178], ["Ta", "4i", 0.4549, 0, 0.2795], ["Nb", "4i", 0.2741, 0, 0.3649], ["Au", "2a", 0, 0, 0]], "relaxed_in": "r²SCAN", "starting_structure": "a calculated one from the Alexandria database"}, "ground_state": {"method": "r²SCAN", "program": "our DFT code", "energy_above_hull_meV_per_atom": 15, "magnetic_order": "none"}, "run_times": {"this_property": ["Our DFT code, r²SCAN single point with Bader charges (11 atoms, 450 k-points): 25 s on 16 vCPUs (AMD EPYC)."]}}